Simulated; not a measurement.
{"formula": "Cu2Au5Si", "space_group": "Cmcm", "property": "Bader charges", "method": {"name": "r²SCAN, with Bader's analysis of the density", "program": "our DFT code", "known_error": "In our tests on over 100 crystals, our DFT code's and VASP's mean charges of an element differed by 0.01 e in the median, and by about 0.3 e at most, in perchlorates, where our DFT code's match a calculation with all the electrons."}, "notes": ["Sites are numbered by element in the order of the structure's list, and are given only where an element's atoms differ by 0.05 e or more.", "A Bader charge is not an oxidation state: in a salt it's usually smaller, and in an alloy it also counts how the atoms share the space.", "Our own script averages the atoms' charges, and gives any maximum of the density on a bond between two like atoms of a non-metal or metalloid to those atoms.", "Electrons between the atoms, as in an electride, count as an atom's unless the density has a maximum there.", "The values leave out spin–orbit coupling."], "structure": {"cell": {"a": 4.091, "b": 9.194, "c": 13.341}, "sites": [["Cu", "8f", 0, 0.2485, 0.1544], ["Au", "4c", 0, 0.5199, 0.25], ["Au", "8f", 0, 0.0464, 0.6044], ["Au", "8f", 0, 0.349, 0.5381], ["Si", "4c", 0, 0.7852, 0.25]], "relaxed_in": "r²SCAN", "starting_structure": "a calculated one from the Alexandria database"}, "values": {"mean_charges_e": {"Cu": 0.25, "Au": -0.23, "Si": 0.67}, "charges_of_unlike_sites_e": {"Au1": -0.27, "Au2": -0.29, "Au3": -0.15}, "mean_basin_volumes_Å3": {"Cu": 11.4, "Au": 18.3, "Si": 11.3}}, "ground_state": {"method": "r²SCAN", "program": "our DFT code", "energy_above_hull_meV_per_atom": 42, "magnetic_order": "none"}, "run_times": {"this_property": ["Our DFT code, r²SCAN single point with Bader charges (16 atoms, 384 k-points): 42 s on 16 vCPUs (Intel Xeon)."]}}